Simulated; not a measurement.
{"formula": "Li6WN4", "space_group": "P4_2/nmc", "property": "phonon spectrum", "method": {"name": "harmonic phonons by finite displacements in r²SCAN", "program": "The DFT code for the forces and phonopy 4.13 for the interpolation, with our own scripts for the force constants and sums", "known_error": "In our tests of r²SCAN on insulators without moments, the highest optical frequency at Γ, without any longitudinal shift, was typically 1.3% from the measured one (91 crystals) and the entropy at 298 K 1.2% (62), with nine in ten within about 6 and 4%, but one soft polar mode was 30% too low."}, "notes": ["The force constants are from frozen waves at 7 distinct wavevectors, on a superlattice that is at least 16 Å across.", "The LO–TO splitting is from Born charges and ε∞ found by perturbation theory with r²SCAN.", "The sums over the modes are given whether or not the crystal survives to each temperature, and leave out anharmonicity and thermal expansion.", "An instability between the calculated wavevectors could be missed, as could a weak one to a uniform strain.", "The Debye temperature is that of a Debye spectrum with the same mean frequency, and can lie far from the usual one, which rests on the sound waves.", "The dispersion's lines are in the reciprocal axes of the conventional cell, and run from Γ up to the wave that doubles the primitive cell. A point with * is interpolated, which is least sure for the lowest branches, and can make a real mode imaginary. At ζ = 0 the longitudinal modes have their shift for that direction.", "The values leave out spin–orbit coupling.", "The remaining notes are on the crystal's structure and ground state.", "The gap in r²SCAN is typically 20 to 30% too narrow, by our tests."], "values": {"has_imaginary_modes": false, "highest_frequency_cm-1": 920, "optical_frequencies_at_gamma_cm-1": [140, 140, 140, 241, 241, 262, 264, 267, 271, 271, 278, 278, 300, 309, 310, 310, 338, 338, 352, 366, 374, 380, 382, 382, 383, 383, 388, 397, 408, 421, 421, 429, 441, 455, 460, 460, 466, 485, 485, 493, 493, 498, 513, 519, 519, 530, 533, 549, 551, 555, 563, 598, 598, 600, 600, 748, 748, 757, 757, 774, 832, 908, 918], "frequencies_at_zone_boundary_cm-1": {"X": [96, 96, 98, 98, 133, 133, 246, 246, 251, 251, 262, 262, 275, 275, 299, 299, 322, 322, 331, 331, 331, 331, 352, 352, 373, 373, 396, 396, 400, 400, 415, 415, 417, 417, 440, 440, 443, 443, 474, 474, 481, 481, 495, 495, 505, 505, 534, 534, 541, 541, 548, 548, 565, 565, 595, 595, 613, 613, 751, 751, 761, 761, 850, 850, 915, 915], "M": [105, 105, 109, 109, 152, 152, 200, 200, 228, 228, 271, 271, 277, 277, 307, 307, 328, 328, 331, 331, 359, 359, 367, 367, 385, 385, 389, 389, 394, 394, 411, 411, 423, 423, 430, 430, 466, 466, 471, 471, 480, 480, 481, 481, 485, 485, 533, 533, 538, 538, 552, 552, 559, 559, 613, 613, 625, 625, 740, 740, 756, 756, 853, 853, 916, 916], "Z": [110, 110, 124, 124, 132, 132, 220, 220, 232, 232, 298, 298, 299, 299, 313, 313, 356, 356, 357, 357, 364, 364, 368, 368, 371, 371, 388, 388, 402, 402, 408, 408, 408, 408, 446, 446, 457, 457, 466, 466, 468, 468, 473, 473, 486, 486, 486, 486, 520, 520, 546, 546, 591, 591, 596, 596, 602, 602, 742, 742, 753, 753, 832, 832, 919, 919], "R": [115, 115, 115, 115, 156, 156, 254, 254, 254, 254, 269, 269, 308, 308, 310, 310, 343, 343, 353, 353, 361, 361, 363, 363, 371, 371, 390, 390, 397, 397, 410, 410, 424, 424, 444, 444, 450, 450, 455, 455, 457, 457, 469, 469, 495, 495, 515, 515, 528, 528, 537, 537, 554, 554, 587, 587, 621, 621, 747, 747, 799, 799, 804, 804, 918, 918], "A": [132, 132, 138, 138, 138, 138, 228, 228, 284, 284, 284, 284, 290, 290, 328, 328, 333, 333, 347, 347, 347, 347, 363, 363, 369, 369, 389, 389, 404, 404, 404, 404, 442, 442, 442, 442, 445, 445, 454, 454, 481, 481, 483, 483, 483, 483, 532, 532, 534, 534, 534, 534, 535, 535, 544, 544, 633, 633, 772, 772, 798, 798, 798, 798, 916, 916]}, "dispersion_cm-1": {"(ζ, 0, 0)": {"ζ = 0": [0, 0, 0, 140, 140, 140, 241, 254, 262, 264, 267, 271, 271, 278, 278, 300, 309, 310, 310, 338, 338, 352, 366, 374, 380, 382, 382, 383, 385, 388, 397, 408, 421, 421, 429, 441, 455, 460, 466, 481, 485, 493, 493, 498, 513, 519, 519, 530, 531, 533, 549, 551, 555, 563, 598, 598, 600, 627, 748, 757, 757, 774, 832, 863, 908, 918], "ζ = 1/4*": [48, 54, 79, 128, 130, 145, 243, 254, 254, 258, 262, 268, 272, 279, 291, 301, 308, 313, 317, 331, 342, 355, 362, 363, 368, 376, 377, 388, 396, 404, 404, 412, 419, 420, 430, 440, 450, 456, 464, 483, 486, 487, 488, 496, 504, 522, 524, 532, 534, 537, 549, 549, 559, 563, 596, 598, 605, 622, 748, 755, 758, 769, 837, 859, 911, 918], "ζ = 1/2": [96, 96, 98, 98, 133, 133, 246, 246, 251, 251, 262, 262, 275, 275, 299, 299, 322, 322, 331, 331, 331, 331, 352, 352, 373, 373, 396, 396, 400, 400, 415, 415, 417, 417, 440, 440, 443, 443, 474, 474, 481, 481, 495, 495, 505, 505, 534, 534, 541, 541, 548, 548, 565, 565, 595, 595, 613, 613, 751, 751, 761, 761, 850, 850, 915, 915]}, "(ζ, ζ, 0)": {"ζ = 0": [0, 0, 0, 140, 140, 140, 241, 254, 262, 264, 267, 271, 271, 278, 278, 300, 309, 310, 310, 338, 338, 352, 366, 374, 380, 382, 382, 383, 385, 388, 397, 408, 421, 421, 429, 441, 455, 460, 466, 481, 485, 493, 493, 498, 513, 519, 519, 530, 531, 533, 549, 551, 555, 563, 598, 598, 600, 627, 748, 757, 757, 774, 832, 863, 908, 918], "ζ = 1/4*": [66, 67, 111, 124, 126, 145, 230, 233, 242, 250, 267, 269, 274, 285, 301, 303, 309, 320, 323, 331, 340, 348, 362, 371, 374, 378, 379, 393, 395, 397, 404, 415, 425, 426, 426, 442, 446, 460, 463, 479, 483, 484, 487, 491, 500, 511, 530, 534, 535, 538, 549, 549, 561, 563, 595, 611, 615, 616, 743, 752, 758, 765, 841, 859, 913, 918], "ζ = 1/2": [105, 105, 109, 109, 152, 152, 200, 200, 228, 228, 271, 271, 277, 277, 307, 307, 328, 328, 331, 331, 359, 359, 367, 367, 385, 385, 389, 389, 394, 394, 411, 411, 423, 423, 430, 430, 466, 466, 471, 471, 480, 480, 481, 481, 485, 485, 533, 533, 538, 538, 552, 552, 559, 559, 613, 613, 625, 625, 740, 740, 756, 756, 853, 853, 916, 916]}, "(0, 0, ζ)": {"ζ = 0": [0, 0, 0, 140, 140, 140, 241, 241, 264, 267, 267, 271, 271, 278, 278, 300, 310, 310, 314, 338, 338, 352, 366, 380, 382, 382, 383, 383, 388, 397, 397, 408, 421, 421, 429, 441, 455, 460, 460, 466, 485, 485, 493, 493, 498, 513, 519, 519, 530, 533, 549, 551, 563, 598, 598, 600, 600, 635, 748, 748, 757, 757, 774, 897, 908, 918], "ζ = 1/4*": [65, 65, 98, 137, 137, 137, 233, 233, 249, 249, 279, 279, 282, 299, 310, 319, 321, 321, 323, 329, 358, 358, 367, 375, 377, 377, 391, 391, 394, 403, 409, 411, 411, 424, 429, 431, 434, 459, 459, 472, 474, 474, 490, 490, 494, 497, 515, 524, 528, 532, 535, 535, 575, 596, 596, 599, 599, 625, 744, 744, 757, 757, 792, 874, 914, 920], "ζ = 1/2": [110, 110, 124, 124, 132, 132, 220, 220, 232, 232, 298, 298, 299, 299, 313, 313, 356, 356, 357, 357, 364, 364, 368, 368, 371, 371, 388, 388, 402, 402, 408, 408, 408, 408, 446, 446, 457, 457, 466, 466, 468, 468, 473, 473, 486, 486, 486, 486, 520, 520, 546, 546, 591, 591, 596, 596, 602, 602, 742, 742, 753, 753, 832, 832, 919, 919]}}, "density_of_states": {"bin_width_cm-1": 50, "percent_of_modes": [0, 2, 7, 0, 4, 8, 11, 13, 11, 13, 10, 6, 3, 0, 1, 5, 2, 1, 3]}, "mean_frequency_cm-1": 440, "mean_frequency_by_element_cm-1": {"Li": 431, "W": 201, "N": 515}, "debye_temperature_of_the_mean_frequency_K": 845, "widest_gap_cm-1": 105, "branch_groups": [{"branches": 6, "range_cm-1": [0, 156], "kinetic_energy_percent": {"W": 80, "N": 14}}, {"branches": 52, "range_cm-1": [200, 635], "kinetic_energy_percent": {"Li": 68, "N": 31}}, {"branches": 6, "range_cm-1": [740, 897], "kinetic_energy_percent": {"N": 89}}, {"branches": 2, "range_cm-1": [908, 920], "kinetic_energy_percent": {"N": 96}}], "zero_point_energy_meV_per_atom": 81.9, "vibrational_free_energy_meV_per_atom": {"50 K": 82, "100 K": 81, "200 K": 76, "298 K": 66, "600 K": 0, "1000 K": -142}, "vibrational_entropy_J_per_K_mol_atoms": {"50 K": 0.4, "100 K": 2.1, "200 K": 7.6, "298 K": 13.5, "600 K": 27.7, "1000 K": 39.6}, "isochoric_heat_capacity_J_per_K_mol_atoms": {"50 K": 1.1, "100 K": 4.3, "200 K": 12.3, "298 K": 17.2, "600 K": 22.5, "1000 K": 24.0}, "isochoric_specific_heat_at_298_K_J_per_g_K": 0.672, "mean_on_site_force_constant_N_per_m": {"Li": 81, "W": 825, "N": 260}, "rms_displacement_along_one_axis_at_298_K_Å": {"Li": 0.1, "W": 0.054, "N": 0.075}, "rms_displacement_along_one_axis_at_0_K_Å": {"Li": 0.079, "W": 0.026, "N": 0.055}, "rms_displacement_by_axis_at_298_K_Å": {"Li": {"c": 0.1, "perpendicular to c": 0.099}, "W": {"c": 0.056, "perpendicular to c": 0.053}, "N": {"c": 0.076, "perpendicular to c": 0.074}}}, "structure": {"origin_choice": 2, "cell": {"a": 6.645, "c": 4.889}, "sites": [["Li", "4d", 0.25, 0.25, 0.1701], ["Li", "8f", 0.537, 0.463, 0.25], ["W", "2a", 0.75, 0.25, 0.75], ["N", "8g", 0.25, 0.5087, 0.4499]], "relaxed_in": "r²SCAN", "starting_structure": "a calculated one from the Materials Project"}, "ground_state": {"method": "r²SCAN", "program": "dft", "energy_above_hull_meV_per_atom": 0, "magnetic_order": "none"}, "notes_on_the_results": {"notes": ["The optical frequencies at Γ are without the shift of the longitudinal modes, which takes none above the highest.", "The zone's boundary is listed only where a wave doubles the cell. The softest mode there has 74% of its kinetic energy on W, 16% on N and 10% on Li, and moves the atoms mostly along c. W moves furthest."]}, "run_times": {"this_property": ["r²SCAN single point, 13 runs (22 atoms, 64 k-points): 10 to 19 s each on 4 vCPUs (AMD EPYC), summing to 3.7 min.", "r²SCAN single point, 52 runs: from 9 s (44 atoms, 32 k-points) to 25 s (88 atoms, 16 k-points) on 16 vCPUs (AMD EPYC), summing to 14 min.", "r²SCAN DFPT permittivity and Born charges with their ground state (22 atoms, 48 k-points, further k-points of its own for the field's response): 9 s on 16 vCPUs (AMD EPYC).", "phonopy, phonon spectrum and thermal properties from given force constants (22 atoms): 4 s on 4 vCPUs (AMD EPYC).", "phonopy, phonon density of states from given force constants (22 atoms): 2 s on 4 vCPUs (AMD EPYC).", "phonopy, phonon dispersion from given force constants (22 atoms): 2 s on 4 vCPUs (AMD EPYC).", "Together these used 4.0 vCPU-hours."]}}